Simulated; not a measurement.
{"series": "Guests in place of Al at the coincidence interface of RuAl(110) with Ti-terminated TiN(111)", "what_changes": "the guest", "about": "These values are gathered from the members' own records, and the series may have further members that aren't given here. A pair of members is compared in the methods that have both. The methods disagree on it if two put it in opposite orders, each by more than any stated margin, and it's otherwise too close to tell if one is within that margin. Signs are counted likewise. A percentage is null where the mean size is within the margin. Agreement between methods doesn't show that they're right.", "quantities": [{"quantity": "segregation energy, in eV: the guest's lowest form at the interface less its lowest in the bulk, so negative where it's bound", "methods_and_checks": [{"for": ["Si in place of Al", "P in place of Al", "S in place of Al", "Cl in place of Al", "Ti in place of Al", "Ni in place of Al", "Cu in place of Al", "Ru in place of Al", "Ta in place of Al", "W in place of Al"], "about": "r²SCAN relaxations, from a learned potential's search, with the other methods as single points on those structures, scaled to their own lattices. They're at 0 K, with one guest in a small periodic cell. A guest is kept to its named sort of site, in the bulk too, though it may prefer another. In our tests on 6 cases at interfaces, twice the area moved the lowest segregation energy by 0.04 eV on average (8% of the mean size, and at most 0.11 eV), and the change in the work of separation by 0.07 eV on average (8% of the mean size, and at most 0.18 eV). Harder searches on other potentials found a form over 0.05 eV lower, in the bulk or at the interface, in none of 20 random cases, and on the faces in 4 of 20. None of those tests had a compound wire or SiO2. Too few measurements could be compared to pass or fail our segregation energies at interfaces. Against the only one, a loosely measured enthalpy at Al's interface with Al₂O₃, r²SCAN bound the guest too weakly, by 57% of the measured size."}, {"for": ["Mn in place of Al", "Co in place of Al"], "about": "r²SCAN relaxations, from a learned potential's search, with the other methods as single points on those structures, scaled to their own lattices. They're at 0 K, with one guest in a small periodic cell. A guest is kept to its named sort of site, in the bulk too, though it may prefer another. In our tests on 6 cases at interfaces, twice the area moved the lowest segregation energy by 0.04 eV on average (8% of the mean size, and at most 0.11 eV), and the change in the work of separation by 0.07 eV on average (8% of the mean size, and at most 0.18 eV). Harder searches on other potentials found a form over 0.05 eV lower, in the bulk or at the interface, in none of 20 random cases, and on the faces in 4 of 20. None of those tests had a compound wire or SiO2. Too few measurements could be compared to pass or fail our segregation energies at interfaces. Against the only one, a loosely measured enthalpy at Al's interface with Al₂O₃, r²SCAN bound the guest too weakly, by 57% of the measured size."}], "members": [{"member": "Si in place of Al", "r²SCAN": -0.27, "PBEsol": -0.25, "RPBE": -0.28}, {"member": "P in place of Al", "r²SCAN": -0.71, "PBEsol": -0.66, "RPBE": -0.69}, {"member": "S in place of Al", "r²SCAN": -1.19, "PBEsol": -1.14, "RPBE": -1.16}, {"member": "Cl in place of Al", "r²SCAN": -1.5, "PBEsol": -1.46, "RPBE": -1.42}, {"member": "Ti in place of Al", "r²SCAN": 0.03, "PBEsol": 0.02, "RPBE": 0.01}, {"member": "Mn in place of Al", "r²SCAN": -0.05, "PBEsol": -0.02, "RPBE": -0.04}, {"member": "Co in place of Al", "r²SCAN": -0.28, "PBEsol": -0.46, "RPBE": -0.43}, {"member": "Ni in place of Al", "r²SCAN": -0.37, "PBEsol": -0.38, "RPBE": -0.37}, {"member": "Cu in place of Al", "r²SCAN": -0.45, "PBEsol": -0.42, "RPBE": -0.43}, {"member": "Ru in place of Al", "r²SCAN": -0.48, "PBEsol": -0.73, "RPBE": -0.61}, {"member": "Ta in place of Al", "r²SCAN": 0.06, "PBEsol": 0.02, "RPBE": 0.03}, {"member": "W in place of Al", "r²SCAN": 0.13, "PBEsol": 0.09, "RPBE": 0.1}], "agreement": {"margin": 0.05, "PBEsol against r²SCAN": {"on_each_member's_sign": {"agree": 9, "disagree": 0, "too_close_to_tell": 3}, "on_each_pair's_order": {"agree": 57, "disagree": 2, "too_close_to_tell": 7}, "mean_difference": -0.0258, "mean_absolute_difference_as_percent_of_the_mean_size": 13.6, "mean_absolute_difference_in_changes_between_members_as_percent_of_their_mean_size": 17.3}, "RPBE against r²SCAN": {"on_each_member's_sign": {"agree": 9, "disagree": 0, "too_close_to_tell": 3}, "on_each_pair's_order": {"agree": 60, "disagree": 1, "too_close_to_tell": 5}, "mean_difference": -0.0175, "mean_absolute_difference_as_percent_of_the_mean_size": 9.6, "mean_absolute_difference_in_changes_between_members_as_percent_of_their_mean_size": 12.6}}}, {"quantity": "change in the ideal work of separation, in eV for each guest, when the interface is parted into two free faces, with the guest on the face of the wire", "methods_and_checks": [{"for": ["Si in place of Al", "P in place of Al", "S in place of Al", "Cl in place of Al", "Ti in place of Al", "Cu in place of Al", "Ru in place of Al", "Ta in place of Al", "W in place of Al"], "about": "r²SCAN relaxations, from a learned potential's search, with the other methods as single points on those structures, scaled to their own lattices. They're at 0 K, with one guest in a small periodic cell. A guest is kept to its named sort of site, in the bulk too, though it may prefer another. In our tests on 6 cases at interfaces, twice the area moved the lowest segregation energy by 0.04 eV on average (8% of the mean size, and at most 0.11 eV), and the change in the work of separation by 0.07 eV on average (8% of the mean size, and at most 0.18 eV). Harder searches on other potentials found a form over 0.05 eV lower, in the bulk or at the interface, in none of 20 random cases, and on the faces in 4 of 20. None of those tests had a compound wire or SiO2. This sort missed its lab check, of the sign of a guest's effect on adhesion. With the guest in the lowest form that counted on either face, r²SCAN (in some cases r²SCAN+rVV10) had the right sign in 12 of 13 cases where it lowers a measured adhesion, and in 6 of 11 where it raises one (3 of 11 before we found values on oxides' faces unsound, and stopped counting them). With the guest kept on the wire's face those were 9 of 13 and 9 of 11. Most of the measurements are loose, and a bare face can be far more reactive than a real one."}, {"for": ["Mn in place of Al", "Co in place of Al"], "about": "r²SCAN relaxations, from a learned potential's search, with the other methods as single points on those structures, scaled to their own lattices. They're at 0 K, with one guest in a small periodic cell. A guest is kept to its named sort of site, in the bulk too, though it may prefer another. In our tests on 6 cases at interfaces, twice the area moved the lowest segregation energy by 0.04 eV on average (8% of the mean size, and at most 0.11 eV), and the change in the work of separation by 0.07 eV on average (8% of the mean size, and at most 0.18 eV). Harder searches on other potentials found a form over 0.05 eV lower, in the bulk or at the interface, in none of 20 random cases, and on the faces in 4 of 20. None of those tests had a compound wire or SiO2. This sort missed its lab check, of the sign of a guest's effect on adhesion. With the guest in the lowest form that counted on either face, r²SCAN (in some cases r²SCAN+rVV10) had the right sign in 12 of 13 cases where it lowers a measured adhesion, and in 6 of 11 where it raises one (3 of 11 before we found values on oxides' faces unsound, and stopped counting them). With the guest kept on the wire's face those were 9 of 13 and 9 of 11. Most of the measurements are loose, and a bare face can be far more reactive than a real one."}], "members": [{"member": "Si in place of Al", "note": "In r²SCAN, PBEsol and RPBE, on the faces, the cell without the guest is magnetic, and the guest can change its moments. The clean RuAl parts more easily within itself, so this isn't where the joint would break, and its own atoms may also gain by staying on the other face.", "r²SCAN": 0.16, "PBEsol": 0.2, "RPBE": 0.16}, {"member": "P in place of Al", "note": "In r²SCAN, PBEsol and RPBE, on the faces, the cell without the guest is magnetic, and the guest can change its moments. The clean RuAl parts more easily within itself, so this isn't where the joint would break, and its own atoms may also gain by staying on the other face.", "r²SCAN": 0.05, "PBEsol": 0.11, "RPBE": 0.03}, {"member": "S in place of Al", "note": "In r²SCAN, PBEsol and RPBE, on the faces, the cell without the guest is magnetic, and the guest can change its moments. The clean RuAl parts more easily within itself, so this isn't where the joint would break, and its own atoms may also gain by staying on the other face.", "r²SCAN": -0.22, "PBEsol": -0.14, "RPBE": -0.26}, {"member": "Cl in place of Al", "note": "In r²SCAN, PBEsol and RPBE, on the faces, the cell without the guest is magnetic, and the guest can change its moments. The clean RuAl parts more easily within itself, so this isn't where the joint would break, and its own atoms may also gain by staying on the other face.", "r²SCAN": -2.27, "PBEsol": -1.58, "RPBE": -2.21}, {"member": "Ti in place of Al", "note": "In r²SCAN, PBEsol and RPBE, on the faces, the cell without the guest is magnetic, and the guest can change its moments. The clean RuAl parts more easily within itself, so this isn't where the joint would break, and its own atoms may also gain by staying on the other face.", "r²SCAN": -0.11, "PBEsol": -0.08, "RPBE": -0.07}, {"member": "Mn in place of Al", "r²SCAN": -0.03, "PBEsol": -0.07, "RPBE": -0.05}, {"member": "Co in place of Al", "r²SCAN": 0.23, "PBEsol": 0.39, "RPBE": 0.39}, {"member": "Cu in place of Al", "note": "In r²SCAN, PBEsol and RPBE, on the faces, the cell without the guest is magnetic, and the guest can change its moments. The clean RuAl parts more easily within itself, so this isn't where the joint would break, and its own atoms may also gain by staying on the other face.", "r²SCAN": 0.17, "PBEsol": 0.27, "RPBE": 0.18}, {"member": "Ru in place of Al", "note": "In r²SCAN, PBEsol and RPBE, on the faces, the cell without the guest is magnetic, and the guest can change its moments. The clean RuAl parts more easily within itself, so this isn't where the joint would break, and its own atoms may also gain by staying on the other face.", "r²SCAN": 0.32, "PBEsol": 0.59, "RPBE": 0.48}, {"member": "Ta in place of Al", "note": "In r²SCAN, PBEsol and RPBE, on the faces, the cell without the guest is magnetic, and the guest can change its moments. The clean RuAl parts more easily within itself, so this isn't where the joint would break, and its own atoms may also gain by staying on the other face.", "r²SCAN": -0.16, "PBEsol": -0.1, "RPBE": -0.11}, {"member": "W in place of Al", "note": "In r²SCAN, PBEsol and RPBE, on the faces, the cell without the guest is magnetic, and the guest can change its moments. The clean RuAl parts more easily within itself, so this isn't where the joint would break, and its own atoms may also gain by staying on the other face.", "r²SCAN": -0.24, "PBEsol": -0.2, "RPBE": -0.2}], "agreement": {"margin": 0.05, "PBEsol against r²SCAN": {"on_each_member's_sign": {"agree": 9, "disagree": 0, "too_close_to_tell": 2}, "on_each_pair's_order": {"agree": 49, "disagree": 0, "too_close_to_tell": 6}, "mean_difference": 0.135, "mean_absolute_difference_as_percent_of_the_mean_size": 39.6, "mean_absolute_difference_in_changes_between_members_as_percent_of_their_mean_size": 30.4}, "RPBE against r²SCAN": {"on_each_member's_sign": {"agree": 9, "disagree": 0, "too_close_to_tell": 2}, "on_each_pair's_order": {"agree": 51, "disagree": 0, "too_close_to_tell": 4}, "mean_difference": 0.04, "mean_absolute_difference_as_percent_of_the_mean_size": 15.2, "mean_absolute_difference_in_changes_between_members_as_percent_of_their_mean_size": 12.4}}}, {"quantity": "change in the ideal work of separation, in eV for each guest, when the interface is parted into two free faces, with the guest on the face of the other material", "methods_and_checks": [{"for": ["Si in place of Al", "P in place of Al", "S in place of Al", "Cl in place of Al", "Cu in place of Al", "Ru in place of Al"], "about": "r²SCAN relaxations, from a learned potential's search, with the other methods as single points on those structures, scaled to their own lattices. They're at 0 K, with one guest in a small periodic cell. A guest is kept to its named sort of site, in the bulk too, though it may prefer another. In our tests on 6 cases at interfaces, twice the area moved the lowest segregation energy by 0.04 eV on average (8% of the mean size, and at most 0.11 eV), and the change in the work of separation by 0.07 eV on average (8% of the mean size, and at most 0.18 eV). Harder searches on other potentials found a form over 0.05 eV lower, in the bulk or at the interface, in none of 20 random cases, and on the faces in 4 of 20. None of those tests had a compound wire or SiO2. This sort missed its lab check, of the sign of a guest's effect on adhesion. With the guest in the lowest form that counted on either face, r²SCAN (in some cases r²SCAN+rVV10) had the right sign in 12 of 13 cases where it lowers a measured adhesion, and in 6 of 11 where it raises one (3 of 11 before we found values on oxides' faces unsound, and stopped counting them). With the guest kept on the wire's face those were 9 of 13 and 9 of 11. Most of the measurements are loose, and a bare face can be far more reactive than a real one."}, {"for": ["Co in place of Al"], "about": "r²SCAN relaxations, from a learned potential's search, with the other methods as single points on those structures, scaled to their own lattices. They're at 0 K, with one guest in a small periodic cell. A guest is kept to its named sort of site, in the bulk too, though it may prefer another. In our tests on 6 cases at interfaces, twice the area moved the lowest segregation energy by 0.04 eV on average (8% of the mean size, and at most 0.11 eV), and the change in the work of separation by 0.07 eV on average (8% of the mean size, and at most 0.18 eV). Harder searches on other potentials found a form over 0.05 eV lower, in the bulk or at the interface, in none of 20 random cases, and on the faces in 4 of 20. None of those tests had a compound wire or SiO2. This sort missed its lab check, of the sign of a guest's effect on adhesion. With the guest in the lowest form that counted on either face, r²SCAN (in some cases r²SCAN+rVV10) had the right sign in 12 of 13 cases where it lowers a measured adhesion, and in 6 of 11 where it raises one (3 of 11 before we found values on oxides' faces unsound, and stopped counting them). With the guest kept on the wire's face those were 9 of 13 and 9 of 11. Most of the measurements are loose, and a bare face can be far more reactive than a real one."}], "members": [{"member": "Si in place of Al", "note": "In r²SCAN, PBEsol and RPBE, on the faces, the cell without the guest is magnetic, and the guest can change its moments. The clean RuAl parts more easily within itself, so this isn't where the joint would break, and its own atoms may also gain by staying on the other face.", "r²SCAN": 3.36, "PBEsol": 3.72, "RPBE": 3.23}, {"member": "P in place of Al", "note": "In r²SCAN, PBEsol and RPBE, on the faces, the cell without the guest is magnetic, and the guest can change its moments. The clean RuAl parts more easily within itself, so this isn't where the joint would break, and its own atoms may also gain by staying on the other face.", "r²SCAN": 1.79, "PBEsol": 2.39, "RPBE": 1.73}, {"member": "S in place of Al", "note": "In r²SCAN, PBEsol and RPBE, on the faces, the cell without the guest is magnetic, and the guest can change its moments. The clean RuAl parts more easily within itself, so this isn't where the joint would break, and its own atoms may also gain by staying on the other face.", "r²SCAN": -0.86, "PBEsol": -0.08, "RPBE": -0.8}, {"member": "Cl in place of Al", "note": "In r²SCAN, PBEsol and RPBE, on the faces, the cell without the guest is magnetic, and the guest can change its moments. The clean RuAl parts more easily within itself, so this isn't where the joint would break, and its own atoms may also gain by staying on the other face.", "r²SCAN": -3.63, "PBEsol": -2.9, "RPBE": -3.53}, {"member": "Co in place of Al", "r²SCAN": 2.28, "PBEsol": 2.55, "RPBE": 2.07}, {"member": "Cu in place of Al", "note": "In r²SCAN, PBEsol and RPBE, on the faces, the cell without the guest is magnetic, and the guest can change its moments. The clean RuAl parts more easily within itself, so this isn't where the joint would break, and its own atoms may also gain by staying on the other face.", "r²SCAN": 1.48, "PBEsol": 1.86, "RPBE": 1.3}, {"member": "Ru in place of Al", "note": "In r²SCAN, PBEsol and RPBE, on the faces, the cell without the guest is magnetic, and the guest can change its moments. The clean RuAl parts more easily within itself, so this isn't where the joint would break, and its own atoms may also gain by staying on the other face.", "r²SCAN": 1.84, "PBEsol": 2.3, "RPBE": 1.68}], "agreement": {"margin": 0.05, "PBEsol against r²SCAN": {"on_each_member's_sign": {"agree": 7, "disagree": 0}, "on_each_pair's_order": {"agree": 20, "disagree": 0, "too_close_to_tell": 1}, "mean_difference": 0.511, "mean_absolute_difference_as_percent_of_the_mean_size": 23.5, "mean_absolute_difference_in_changes_between_members_as_percent_of_their_mean_size": 9.0}, "RPBE against r²SCAN": {"on_each_member's_sign": {"agree": 7, "disagree": 0}, "on_each_pair's_order": {"agree": 20, "disagree": 0, "too_close_to_tell": 1}, "mean_difference": -0.0829, "mean_absolute_difference_as_percent_of_the_mean_size": 5.9, "mean_absolute_difference_in_changes_between_members_as_percent_of_their_mean_size": 5.5}}}]}